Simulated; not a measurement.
{"material": "amorphous In₅₆Sn₂₄Zn₂₀ oxide", "nominal_atomic_percent": {"In": 22.22, "O": 60.32, "Sn": 9.52, "Zn": 7.94}, "how_its_cells_were_made": "The learned potential PET-MAD-S 1.6 cooled 6 melts of about 99 atoms (starting temperature 3500 to 3900 K) at 76 to 240 K/ps, with its pressure corrected to DFT's, to 45% of their starting temperature, and then to 300 K in a few ps. VASP, in r²SCAN+rVV10 without spin, then relaxed each glass's atoms and volume at 0 K. Springs kept the hot anions from pairing. So fast a quench leaves more disorder than a real glass has, and the composition may really crystallise or unmix.", "cell": "Number 5 of 6. One cell's values scatter about the glass's.", "atoms_in_the_cell": {"In": 22, "O": 59, "Sn": 9, "Zn": 8}, "structure": {"method": "A learned potential's quench, last relaxed in r²SCAN+rVV10 by our DFT code.", "cubic_cell_side_angstrom": 10.833, "positions_angstrom": {"In": [[8.64, 8.57, 7.21], [5.18, 8.05, 4.76], [3.79, 9.01, 10.69], [9.93, 3.5, 5.99], [4.95, 4.24, 8.94], [9.43, 5.93, 9.43], [2.65, 8.3, 2.74], [0.09, 6.44, 6.71], [7.46, 5.11, 1.13], [7.23, 8.53, 1.75], [8.29, 6.86, 4.45], [2.65, 4.7, 6.7], [4.37, 2.18, 5.7], [0.83, 0.3, 10.56], [7.56, 10.43, 4.96], [6.74, 5.19, 6.51], [1.4, 4.82, 3.52], [1.66, 5.59, 0.36], [1.23, 1.38, 4.0], [10.21, 7.47, 1.7], [5.47, 9.9, 7.95], [6.15, 1.1, 0.1]], "O": [[3.53, 9.98, 1.7], [6.76, 0.25, 6.89], [10.27, 10.37, 8.97], [10.15, 7.62, 8.26], [2.94, 4.48, 2.14], [4.77, 2.5, 10.06], [0.81, 3.63, 10.79], [7.24, 8.44, 5.59], [7.56, 1.3, 9.46], [4.71, 5.52, 7.24], [5.66, 7.94, 0.58], [9.88, 7.74, 5.5], [0.75, 4.85, 5.49], [7.77, 10.4, 0.79], [10.48, 4.72, 7.99], [10.17, 1.41, 0.89], [10.6, 9.49, 0.74], [1.29, 1.46, 8.59], [8.26, 7.17, 10.8], [8.35, 0.75, 3.41], [3.37, 4.86, 10.25], [3.55, 9.51, 4.28], [6.15, 6.16, 4.68], [8.14, 2.4, 5.53], [8.22, 3.44, 2.34], [8.69, 5.21, 5.7], [8.22, 6.59, 2.44], [0.81, 7.65, 3.3], [2.94, 7.27, 0.89], [7.61, 6.5, 8.03], [6.45, 3.42, 7.6], [5.81, 0.9, 4.61], [2.04, 6.51, 7.43], [0.29, 10.57, 3.31], [6.12, 5.46, 10.21], [8.97, 4.32, 10.76], [9.27, 10.39, 6.29], [5.76, 3.52, 4.53], [3.24, 4.06, 4.84], [4.77, 8.01, 9.05], [4.77, 10.73, 9.76], [5.72, 1.51, 2.08], [3.9, 0.52, 7.19], [1.11, 9.94, 6.19], [9.63, 2.16, 7.8], [5.57, 5.05, 1.94], [3.27, 1.4, 4.02], [7.33, 9.13, 8.82], [0.54, 1.94, 5.86], [4.43, 8.69, 6.58], [0.19, 6.89, 10.6], [3.5, 3.03, 7.6], [8.97, 8.92, 2.93], [2.07, 9.61, 9.65], [3.69, 6.76, 3.84], [2.58, 1.4, 0.08], [0.32, 3.01, 3.12], [0.05, 5.35, 1.96], [6.07, 9.39, 3.31]], "Sn": [[7.12, 2.33, 3.63], [4.62, 4.98, 3.64], [0.01, 0.47, 7.21], [4.6, 0.08, 3.13], [6.62, 7.35, 9.62], [10.15, 3.42, 1.38], [3.34, 1.36, 9.0], [7.67, 1.86, 7.53], [9.52, 10.68, 2.04]], "Zn": [[0.1, 9.11, 4.6], [0.48, 8.53, 9.52], [0.17, 3.13, 9.02], [3.1, 3.17, 0.62], [3.76, 7.22, 7.67], [2.96, 9.92, 6.11], [4.52, 6.06, 0.65], [8.54, 10.44, 9.81]]}}, "density": {"method": "The volume that VASP's r²SCAN+rVV10 gave after the learned potential's quench.", "known_error": "It was 4% from the measured density (root mean square) in 45 oxide glasses and dense films.", "g_per_cm3": 6.61}, "thermal_conductivity": {"method": "Calculated by the harmonic theory of Allen and Feldman, in r²SCAN+rVV10 without spin, by our plane-wave PAW DFT code. That relaxed the cell's atoms again at its volume, to 0.003 eV/Å, and found its force constants by perturbation theory, at 500 eV and Γ. They were interpolated to 4×4×4 wavevectors, with the long-ranged forces of the Born charges. A mode's diffusivity sums its couplings to the others by the heat flux, and we gave that sum's delta function a Gaussian's standard deviation of 1 meV, which is four spacings of the lower half of the modes. The modes have Bose–Einstein statistics, and the structure is frozen at every temperature. Anharmonicity, the long free paths of sound waves, any electrons' heat and a film's interfaces are left out.", "known_error": "It usually reads low, and it failed its check on films. For about 55 bulk oxide glasses at room temperature, it gave a median 0.8 of the measured value, and 0.65 to 1.1 for eight in ten. About a quarter of those were measured as diffusivities, which we multiplied by our own heat capacities. For 19 oxide and nitride films the median was 0.8 too, but that range was 0.5 to 1.6, and it predicted the changes between one laboratory's films no better than assuming none. In–Zn and In–Ga–Zn oxides read 0.45 to 0.75, and no oxide of Hf or Zr could be checked. Other temperatures are nearly unchecked, and the cold values can be much lower still, as Si₃N₄'s was at 100 K.", "cautions": ["Some of these results are doubtful; see the notes after them."], "at_300_k_w_per_m_k": 0.827, "along_x_y_and_z_at_300_k_w_per_m_k": [0.838, 0.841, 0.803], "by_temperature_w_per_m_k": {"100 K": 0.462, "150 K": 0.609, "200 K": 0.71, "250 K": 0.78, "300 K": 0.827, "400 K": 0.884, "500 K": 0.915, "600 K": 0.933}, "notes_on_the_results": {"cautions": ["In this cell, the Bragg reflections are near or over our limit for a glass, so there may be some crystalline order."]}}, "dielectric_response": {"method": "Perturbation theory in r²SCAN+rVV10 by our DFT code, on a shifted 2×2×2 mesh, with the ions' part from the harmonic modes at Γ. One soft mode can dominate that part in a cell.", "known_error": "These weren't themselves checked against measurements. In 356 oxide cells both constants were a median 2% above those of a method in VASP, whose static constant erred by about 25% against measured oxides. That one was 1.6 to 1.8 times too high for five of nine films with much La or Zr, and only 0.4 to 0.6 of the four highest measured constants, those of Nb₂O₅, SrTa₂O₆, LaLuO₃ and a bismuth borate.", "electronic_dielectric_constant": 4.35, "static_dielectric_constant": 17.4, "mean_born_charges_e": {"In": 3.26, "O": -2.13, "Sn": 4.05, "Zn": 2.16}}, "notes_on_the_results": {"remarks": ["1 of the 6 melts showed Bragg peaks at first, and ended amorphous only when cooled again, faster."]}, "run_times": ["r²SCAN+rVV10 relaxation, perturbation theory with a field and Allen–Feldman sums in our DFT code (98 atoms): 650 s on 16 vCPUs (Intel Xeon)."]}